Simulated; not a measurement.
{"formula": "LaPdAu", "space_group": "Cmcm", "property": "electric field gradients and quadrupole couplings", "method": {"name": "r²SCAN", "program": "our DFT code", "known_error": "These runs use's own PAW data, which differ from the ground state's."}, "notes": ["The gradients are for atoms at rest. Vzz is the tensor's principal value of largest size. A coupling is the size of eQVzz/h, for the isotope's tabulated quadrupole moment Q (Stone, IAEA, INDC(NDS)-0833, 2021).", "Spin–orbit coupling is left out, which can move the gradients at and beside Au. In our tests it moved some heavy elements' by next to nothing, and Bi's in Bi₂Se₃ by over half."], "caution": "Some of these results are doubtful; see the notes after them.", "values": {"sites": {"La": {"Vzz_1e21_V_per_m2": 0.68, "asymmetry": 0.94, "isotope": "139La", "quadrupole_coupling_size_MHz": 3.37, "highest_NQR_line_MHz": 0.654}, "Pd": {"Vzz_1e21_V_per_m2": -13.6, "asymmetry": 0.94, "isotope": "105Pd", "quadrupole_coupling_size_MHz": 217, "highest_NQR_line_MHz": 57.9}, "Au": {"Vzz_1e21_V_per_m2": -13.9, "asymmetry": 0.12, "Vzz_axis": "along b (along its bonds to La and Pd)", "isotope": "197Au", "quadrupole_coupling_size_MHz": 184, "highest_NQR_line_MHz": 92.0}}}, "structure": {"cell": {"a": 3.866, "b": 17.581, "c": 4.065}, "sites": [["La", "4c", 0, 0.1134, 0.25], ["Pd", "4c", 0, 0.4491, 0.25], ["Au", "4c", 0, 0.2907, 0.25]], "relaxed_in": "r²SCAN", "starting_structure": "a calculated one from the Alexandria database"}, "ground_state": {"method": "r²SCAN", "program": "our DFT code", "energy_above_hull_meV_per_atom": 40, "magnetic_order": "none"}, "notes_on_the_results": {"notes": ["By Löwdin's projections in our DFT code, Au's d orbitals hold 9.67 electrons, and dxy + dx²−y² − (dxz + dyz)/2 − dz² is +0.03, with z along the axis of Vzz. These counts move charge from anions to cations, so they compare only between sites with like neighbours, and to about 0.03 electron. A positive imbalance makes Vzz more positive, but uneven p orbitals, which aren't counted, often outweigh it.", "The gradient at Pd is what is left of large parts that cancel. In our repeats of gradients over 0.3 × 10²¹ V/m² that passed our other checks, our DFT code's and VASP's sizes differed by over a quarter at 3 of 36 sites of Pd.", "The gradient at Au is less sure than the known error says. Those of linear gold(I) were 11 to 38% too small, and those of square-planar gold(III) up to 1.9 mm/s off, most of all where the measured one is near zero.", "At La and Pd, a coarser mesh of k-points may change the gradient by up to a quarter, or by 0.04 × 10²¹ V/m² where it is small.", "Where the asymmetry is near 1, Vzz's sign and axis say little.", "The remaining notes are on the crystal's structure and ground state.", "The crystal lies 40 meV per atom above another structure of this formula, one built by analogy with a form of LaPdAg, in space group P-62m."]}, "run_times": {"this_property": ["Our DFT code, r²SCAN single point with electric field gradients (6 atoms, 2,940 k-points): 2.9 min on 4 vCPUs (Intel Xeon).", "Our DFT code, r²SCAN single point with electric field gradients on a coarser k-mesh as a check (6 atoms, 1,404 k-points): 29 s on 4 vCPUs (Intel Xeon).", "Our DFT code, r²SCAN single point (6 atoms, 630 k-points): 28 s on 4 vCPUs (AMD EPYC).", "Together these used 15 vCPU-minutes."]}}